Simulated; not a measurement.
{"step": "CH3CH2OH* → CH2CH2OH* + H*", "covered_by": "CH2CHCH2*, 3 in the cell, or 2.9 a nm²", "face": "Ru(0001)", "about": "Part of a network of reactions for the thermal atomic layer deposition of Ru on itself. The slab was cut from the crystal at rev-vdW-DF2's lattice (a = 2.711, c = 4.276 Å), and is 6.4 Å thick, with its lowest 50% of atoms held. In rev-vdW-DF2's tests of this slab with Cl, CO and an adatom, a finer k-mesh than the energies' moved an energy of adsorption by up to 0.01 eV (0.5%), a wider cell (where the site was the same) by 0.01 eV (0.6%), and more held layers by 0.07 eV (3.3%), where the percentages are of those energies' mean size.", "method": "Plane-wave PAW DFT in our DFT code. rev-vdW-DF2 made the structures and vibrations, from starts that learned potentials proposed, and r²SCAN+rVV10, optB88-vdW and RPBE are single points on those structures. optB88-vdW is close kin to rev-vdW-DF2, so their agreement shows little. RPBE has no dispersion, so it binds large fragments too weakly, to the slab and to each other. A star marks what is adsorbed. Energies are electronic, with no zero-point energy unless they say so. PET-MAD ran with D3 dispersion. The slab is Ru64, with its lowest 32 atoms held, in a cell of 1.02 nm² by 25 Å, with a dipole correction. Its k-mesh is 2×2 shifted for structures and 3×3 shifted for energies, which are extrapolated from a Gaussian smearing of 0.2 eV. Each energy had a search for lower electronic states. rev-vdW-DF2's also tested for a magnet, and the other methods have spin only where it found one. In a bond or a structure the slab's atoms are marked (s) and the layer's (l), and z is from the slab's highest atom under the layer alone. Atoms count as bonded within 1.22 times the sum of their covalent radii plus 0.1 Å, and hollows of different stacking aren't told apart. Wavenumbers are with the slab held still, so by the reduced mass the stretch of a bond to one of its atoms is too low, by up to about half where that atom is much the lighter. The layer is held still too, so the stretch of a heavy atom's bond to one of its light atoms can be several times too low. The layer's copies are spectators, and whatever the equation names is added to them. Every structure has that same count, which stay whole on the slab but are arranged anew, and its energy is taken against the layer alone, as its own search arranged it, which needn't be the lowest way. What is added can squeeze the spectators into the rest of a small cell, which can cost more than on a wide face at this coverage. Only a metal atom that is added, bare or in a complex, may bond to spectators, and not if one of its ligands is their like. Any other bond to one counts as another species, and so as another step. Whether such a layer would form, or last at a process's temperature, isn't tested here. Each reactant and product is at its lowest found, in a cell of its own with the whole layer.", "the_layer_alone_in_rev-vdW-DF2": {"copies_by_their_bonds": {"C to 1 Ru (×3)": 2, "C to 1 Ru; C to 2 Ru (×2)": 1}}, "search": "The learned potential PET-MAD began 18 scans and 40 guesses with the bonds half made, tried tops in 64 further arrangements of the spectators, and refined the lowest. DFT tried 3 of its lowest paths, and a lower one may exist. Moves between sites, of the spectators too, are taken to be faster than the step.", "known_errors": ["Against 15 barriers of small molecules on Ru, Rh, Ir and NiAl, derived from measurements (three are those of functionals that match molecular beams, one of them RPBE), the mean absolute error was 0.41 eV (46% of the mean size) in rev-vdW-DF2, 0.50 (55%) in r²SCAN+rVV10, 0.35 (39%) in optB88-vdW and 0.16 (18%) in RPBE. On average rev-vdW-DF2 put the 7 from the gas 0.56 eV (77%) too low, the 5 splittings on the surface 0.29 eV (31%) too low and the 3 recombinations 0.28 eV (22%) too high. In rev-vdW-DF2, 29 differences between them of over 0.2 eV (0.87 on average) were 58% off, and 86% had the right sign. So rev-vdW-DF2 missed our pass mark (0.2 eV and 25%, with differences under 50% off and 85% right in sign). RPBE met it. Trends between faces are barely tested. No measured case had a halogen, a precursor or a large ligand, or was on Mo or a silicide.", "That check is of clean faces. Among spectators only two values were checked, water's binding among O on Ru and CO's barrier to burning among O on Rh (with 0.44 of a layer, against the measured 0.5), and the mean absolute error was 0.18 eV (20% of the mean size) in rev-vdW-DF2, 0.33 (37%) in r²SCAN+rVV10, 0.18 (21%) in optB88-vdW and 0.27 (30%) in RPBE. These are too few for a pass.", "A lower arrangement may exist. A fragment that is no step's reactant has seldom had such a start.", "Of 161 random states and tops on covered faces, a search twice as long from another seed found one lower by over 0.1 eV for 29 (18%), by 1.12 eV at most, and only a higher one for 25. It found one for 1 of the 2 that had none.", "In 14 random cases with no spin in the narrower cells, VASP's r²SCAN+rVV10 gave the saddles' heights over their two ends within 0.008 eV of this program's on average (1.0% of their mean size), and 0.04 eV at worst."], "outcome": "The top is a saddle that was converged on DFT's forces, with a negative curvature along its mode. DFT relaxations from its two sides gave the structures before and after it. Those could stop at 0.05 eV/Å, so either may be a shelf and no true minimum.", "top_above_the_reactants_eV": {"covered": {"rev-vdW-DF2": 0.84, "r²SCAN+rVV10": 0.77, "optB88-vdW": 0.95, "RPBE": 1.34, "range": "0.57 eV, 58% of their mean size (0.18 eV without RPBE)"}, "clean": {"rev-vdW-DF2": 0.59, "r²SCAN+rVV10": 0.56, "optB88-vdW": 0.7, "RPBE": 0.87}}, "top_above_the_free_molecule_eV": {"covered": {"rev-vdW-DF2": 0.22, "r²SCAN+rVV10": 0.02, "optB88-vdW": 0.26, "RPBE": 1.66, "range": "1.64 eV, 304% of their mean size (0.24 eV without RPBE)", "signs": "too near zero to tell"}, "clean": {"rev-vdW-DF2": -0.24, "r²SCAN+rVV10": -0.45, "optB88-vdW": -0.17, "RPBE": 0.84}}, "top_above_the_products_eV": {"covered": {"rev-vdW-DF2": 1.0, "r²SCAN+rVV10": 1.11, "optB88-vdW": 0.97, "RPBE": 0.87, "range": "0.24 eV, 24% of their mean size (0.14 eV without RPBE)"}, "clean": {"rev-vdW-DF2": 0.85, "r²SCAN+rVV10": 0.95, "optB88-vdW": 0.81, "RPBE": 0.74}}, "reaction_energy_eV": {"covered": {"rev-vdW-DF2": -0.17, "r²SCAN+rVV10": -0.33, "optB88-vdW": -0.02, "RPBE": 0.47, "range": "0.80 eV, 323% of their mean size (0.31 eV without RPBE)", "signs": "differ, but only by RPBE's"}, "clean": {"rev-vdW-DF2": -0.26, "r²SCAN+rVV10": -0.38, "optB88-vdW": -0.11, "RPBE": 0.13}}, "rise_of_the_top_from_the_clean_face_eV": {"rev-vdW-DF2": 0.47, "r²SCAN+rVV10": 0.47, "optB88-vdW": 0.44, "RPBE": 0.82, "range": "0.38 eV, 69% of their mean size (0.03 eV without RPBE)", "signs": "agree"}, "rates": {"about": "By transition-state theory, at kT/h over the highest in free energy of the top and the two sides, with no tunnelling, diffusion or count of equivalent paths. Where two fragments meet, a constant is per site, and is to be multiplied by both coverages. The adsorbate's atoms vibrate harmonically on a rigid slab, with imaginary modes and those under 50 cm⁻¹ raised to that, which understates the entropy of what is loosely bound. They leave out the layer's own vibrations and the entropy of its arrangements.", "°C": [200, 300, 400], "forward": {"rev-vdW-DF2_zero_point_change_to_the_top_eV": -0.14, "rev-vdW-DF2_prefactor_over_the_top_at_300_°C_per_s": "2.8e+11", "log10_rate_constant_per_s": {"rev-vdW-DF2": [4.0, 5.3, 6.3], "r²SCAN+rVV10": [4.7, 5.9, 6.7], "optB88-vdW": [2.8, 4.3, 5.4], "RPBE": [-1.4, 0.9, 2.5], "range": [6.1, 5.0, 4.2], "range_without_RPBE": [1.9, 1.6, 1.3]}}, "backward": {"rev-vdW-DF2_zero_point_change_to_the_top_eV": 0.01, "rev-vdW-DF2_prefactor_over_the_top_at_300_°C_per_s": "1.2e+13", "log10_rate_constant_per_s": {"rev-vdW-DF2": [2.2, 4.1, 5.5], "r²SCAN+rVV10": [1.1, 3.2, 4.8], "optB88-vdW": [2.5, 4.4, 5.8], "RPBE": [3.6, 5.3, 6.5], "range": [2.5, 2.1, 1.7], "range_without_RPBE": [1.4, 1.2, 1.0]}}, "from_the_gas": {"about": "Of an ideal gas that is trapped at every collision, and then either leaves or takes this step, on 15 sites a nm². It assumes a free way to where the path begins, which may be a ready hole in the layer, so the real chance may be orders of magnitude lower.", "collisions_per_site_and_s_at_10_Pa": [12000.0, 11000.0, 10000.0], "log10_chance_per_collision_if_the_way_in_is_free": {"rev-vdW-DF2": [-6.2, -5.9, -5.7], "r²SCAN+rVV10": [-4.0, -4.1, -4.1], "optB88-vdW": [-6.7, -6.3, -6.0], "RPBE": [-21.5, -18.5, -16.4], "range": [17.5, 14.4, 12.3], "range_without_RPBE": [2.7, 2.2, 1.9]}}}, "in_rev-vdW-DF2": {"apart": {"CH3CH2OH*": "no bond to the slab", "CH2CH2OH*": "C to 1 Ru; O to 1 Ru", "H*": "H to 3 Ru"}, "along_the_path": {"before": {"eV_against_the_top_on_the_structures_mesh": -0.68, "parting_C1–H4_Å": 1.1, "bonded": "no bond to the slab"}, "top": {"eV_against_the_top_on_the_structures_mesh": 0.0, "parting_C1–H4_Å": 1.5, "bonded": "C to 1 Ru; H to 1 Ru; O to 1 Ru"}, "after": {"eV_against_the_top_on_the_structures_mesh": -0.65, "parting_C1–H4_Å": 2.48, "bonded": "C to 1 Ru; H to 3 Ru; O to 1 Ru"}}, "at_the_top": {"bonds_to_the_slab_Å": {"C1–Ru(s)": [2.31], "H4–Ru(s)": [1.7], "O8–Ru(s)": [2.3]}, "own_bonds_Å": {"C1–H2": 1.1, "C1–H3": 1.1, "C1–C5": 1.51, "C5–H6": 1.11, "C5–H7": 1.1, "C5–O8": 1.45, "O8–H9": 0.98}, "bader_charge_e": -0.16, "bader_charges_e": {"C1": -0.17, "H2": 0.02, "H3": 0.02, "H4": -0.0, "C5": 0.46, "H6": 0.01, "H7": 0.02, "O8": -1.05, "H9": 0.53}, "work_function_eV": {"the_layer_alone": 3.92, "with_it": 3.64}, "wavenumbers_cm-1": "951i 98 137 169 193 259 360 386 471 515 719 878 905 1028 1038 1134 1206 1283 1343 1383 1422 1761 2890 2922 2938 2958 3413", "to_the_nearest_spectators_Å": ["H4–C(l) 2.41", "O8–H(l) 2.43", "O8–H(l) 2.51"], "structure_Å": "C1 0.00 0.00 2.31; H2 0.07 -0.91 2.93; H3 0.98 0.49 2.39; H4 -0.58 -0.93 1.30; C5 -1.10 0.87 2.86; H6 -1.00 1.02 3.95; H7 -2.10 0.43 2.66; O8 -1.15 2.19 2.25; H9 -0.23 2.55 2.22; Ru(s) 0.03 -0.02 0.00; Ru(s) -1.35 2.30 -0.04; C(l) -1.51 -3.00 2.12; H(l) -1.99 4.43 2.62; H(l) -3.63 2.40 2.58"}}, "notes": ["CH3CH2OH* is bound differently on the clean face (O to 1 Ru), so the two faces' values are of unlike states.", "In RPBE the reactant lies above the free molecule at this structure, so barriers and rates from that state mean little there."], "doubts": ["The barrier to getting through the layer from the gas has no estimate here, and may be what limits this step."], "run_times": ["a search for a fragment's layers with the learned potential PET-MAD (136 atoms): 3,846 s on 16 vCPUs (AMD EPYC).", "anneals by molecular dynamics, and relaxations with a learned potential, and not DFT (88 atoms): 125 s on one shared H100.", "relaxations with a learned potential, and not DFT (88 atoms): 2 s on one shared H100.", "rev-vdW-DF2 relaxation of a slab in our DFT code, 4 runs (88 atoms): 64 to 194 s each on 16 vCPUs (AMD EPYC).", "rev-vdW-DF2 single point on a slab in our DFT code, with a search for lower electronic states, 3 runs (88 to 97 atoms): 24 to 339 s each on 16 vCPUs (AMD EPYC).", "a search for a fragment's poses with the learned potential PET-MAD (73 atoms): 153 s on 16 vCPUs (AMD EPYC).", "a search for a step's saddles with the learned potential PET-MAD, 2 runs (73 to 97 atoms): 321 to 1,120 s each on 16 vCPUs (AMD EPYC, Intel Xeon).", "a search for a fragment's poses among spectators with the learned potential PET-MAD (97 atoms): 516 s on 16 vCPUs (AMD EPYC).", "rev-vdW-DF2 search for a saddle and its ends in our DFT code, with the learned potential PET-MAD choosing the steps (97 atoms): 1,249 s on 16 vCPUs (Intel Xeon).", "r²SCAN+rVV10 single point on a slab in our DFT code, with a search for lower electronic states, 2 runs (88 to 97 atoms): 158 to 259 s each on 16 vCPUs (AMD EPYC, Intel Xeon).", "optB88-vdW single point on a slab in our DFT code, with a search for lower electronic states, 2 runs (88 to 97 atoms): 54 to 82 s each on 16 vCPUs (AMD EPYC, Intel Xeon).", "RPBE single point on a slab in our DFT code, with a search for lower electronic states, 2 runs (88 to 97 atoms): 42 to 101 s each on 16 vCPUs (AMD EPYC, Intel Xeon).", "rev-vdW-DF2 force constants of an adsorbate by finite differences in our DFT code, 2 runs (97 atoms): 574 to 1,081 s each on 16 vCPUs (Intel Xeon)."]}